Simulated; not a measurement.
{"formula": "Fe2VSn", "space_group": "Fm-3m", "property": "Raman spectrum", "method": {"name": "harmonic modes at Γ, from force constants by displacements in r²SCAN", "program": "The DFT code, with our own scripts for the modes and their symmetries", "known_error": "In our tests on 8 metals, half of 23 measured Raman lines were met within 2.1%, but three were 13 to 15% off."}, "notes": ["The lines' areas aren't calculated.", "The magnetic order has less symmetry than the atoms, and the modes are averaged over its domains, so any splitting that it causes is left out.", "Scattering by magnons is left out.", "The k-points can move a metal's low modes far: in our tests a denser mesh raised one by half in one metal, and made a large imaginary one real in another.", "The values leave out spin–orbit coupling.", "The remaining notes are on the crystal's structure and ground state.", "r²SCAN puts the magnetic metals Cr, Fe and Co too low in energy beside many of their compounds, so one that has been made can seem unstable, most of all where that element is among its competing phases. r²SCAN puts grey tin, the reference for Sn, about 0.1 eV per atom too far below white tin, the metal (against the real difference in Mehl et al., arXiv:2010.07168). So a metal's formation energy can be about 0.1 eV too high for each Sn atom, as our fit to measured intermetallics also finds, with a wide scatter. That changes its energy above the hull only where elemental Sn is a competing phase.", "r²SCAN can give a metal moments that are too large, or that the real one lacks, and can choose the wrong order."], "caution": "Some of these results are doubtful; see the notes after them.", "values": {"lines_allowed_by_symmetry": 1, "strongest_line_cm-1": 226, "strongest_line_percent_of_area": null, "strongest_line_efficiency_1e-9_per_cm_per_sr": null, "total_efficiency_1e-9_per_cm_per_sr": null, "lines": [{"frequency_cm-1": 226, "symmetry": "T2g", "kinetic_energy_and_motion": "Fe 100%"}], "optical_modes_by_where_symmetry_allows_them": {"Raman": "T2g", "infrared": "2T1u"}}, "structure": {"cell": {"a": 6.038}, "sites": [["Fe", "8c", 0.25, 0.25, 0.25], ["V", "4a", 0, 0, 0], ["Sn", "4b", 0.5, 0.5, 0.5]], "relaxed_in": "r²SCAN", "starting_structure": "a measured one from the Crystallography Open Database"}, "ground_state": {"method": "r²SCAN", "program": "dft", "energy_above_hull_meV_per_atom": 142, "magnetic_order": "antiferromagnetic"}, "notes_on_the_results": {"notes": ["In r²SCAN the crystal has no gap, so any laser would be in resonance.", "A separate calculation of its harmonic spectrum, by frozen waves, found no imaginary mode at its own wavevectors.", "The remaining notes are on the crystal's structure and ground state.", "In its magnetic order, a distortion strains the crystal by up to 1.8%, which is averaged out in the structure that is given."]}, "run_times": {"this_property": ["r²SCAN finite-difference Γ-point phonons with their ground state (8 atoms, 768 k-points, spin-polarised): 4.7 min on 16 vCPUs (AMD EPYC)."]}}